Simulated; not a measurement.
{"subject": "A step of wet etching: the Si–N bond of Si(NH₂)₃–N(CH₃)₂, attacked in water by water, helped by H₃PO₄, with 3 further water molecules", "context": "The cluster is a free molecule that stands for one site of SiCN, with no lattice to hold it. The etchant is met in hot phosphoric acid. Clusters and etchants are crossed systematically, so this needn't be a workable etch, and one step's rate isn't a film's etch rate.", "cluster_smiles": "C[N:2](C)[Si:1](N)(N)N", "etchant_smiles": "[OH2:3].OP(O)(O)=O", "numbered_atoms": "1 is the centre, 2 leaves it, and 3 or an atom like it attacks. Protons on N, O, S and halogens are free to move, so the names are of the starting forms.", "total_charge": 0, "method": {"search": "A learned potential (OrbMol-v2), with a correction for the solvent that we fitted to DFT, searched at random for the complexes, intermediates and saddles, with protons passing directly or by way of the other molecules. It kept only paths on which the named etchant breaks the named bond, though a water may bind the centre too, and which leave the cluster's other bonds whole. So an attack by another of the molecules, on another bond or on a capping group may be faster. Most of that search ran on a quicker network that we taught to copy the potential, which then refined the lowest. All structures are closed shells, so no path by way of radicals, or of the solid's own electrons and holes, was searched.", "structures_and_vibrations": "B3LYP-D4 in PySCF, in a C-PCM continuum of water with SMD's radii (but at least 2 Å for metals), then converged the lowest candidates, followed each saddle downhill to both its ends by relaxations in short steps, and gave the vibrations, by differences of its forces. Its basis is def2-SVP on H to F, and def2-TZVP on heavier atoms without the main groups' f functions, with diffuse functions on N, chalcogens and halogens. Every structure, vibration and energy here is from DFT or beyond. ", "energies": "Final energies are single points by PySCF, in the def2-TZVPD basis with density fitting, in SMD's continuum of water at 25 °C, with SMD18's radii for Br and I and at least 2 Å for each metal. Elements past Kr have def2's scalar-relativistic core potentials, and there is no other relativity, no spin–orbit coupling and no counterpoise correction. The second continuum is C-PCM, with 1.2 times the van der Waals radii (1.32 Å for H, and at least 2.4 Å for metals) and no surface tensions. The values in a vacuum are on the same structures. There most ions with two or more negative charges don't bind their last electrons, which only the basis holds in. CCSD(T) is a composite estimate of its basis limit in a vacuum, with ωB97M-V's solvation energy added: Hartree–Fock in quadruple zeta, MP2's correlation extrapolated from triple and quadruple zeta (both by PySCF), and Psi4's DLPNO-CCSD(T) less its local MP2 in triple zeta, with its normal cut-offs, but for a tight one on pairs and looser ones on triples. The bases are jun-cc-pV(n+d)Z for H, B to F and Al to Cl, cc-pwCVnZ for the d block, and aug-cc-pwCVnZ less its highest diffuse shell for the heavier p block, with core potentials from Cu on. The d block's outer cores and the heavier p block's d shells are correlated, and other cores are frozen. On 14 small reactions of ours, the local approximation was 0.014 eV (0.6% of their mean size) from canonical CCSD(T) on average, and at most 0.04 eV (3%), and bound every complex a little too weakly.", "charges_and_bond_orders": "Charges, Wiberg's bond orders (both in intrinsic atomic orbitals) and frontier levels are ωB97M-V's in SMD. Atoms are numbered by their lines in that point's own structure, and angles are in degrees.", "free_energies": "A free energy adds to each method's energy the zero-point and thermal terms of a rigid rotor and harmonic oscillator, with Grimme's free-rotor entropy for soft modes, at 1 mol/L. Each state is the lowest arrangement that was found for it, with no symmetry number or entropy of conformers, so values are for one bond. Changes of conformer and of hydrogen bonds, the moves of protons away from an intermediate's centre or within the reactants' and products' complexes, and a metal's uptake of water are all taken to be fast.", "barriers_and_rates": "The barrier is the largest rise in free energy along the path, from the separate reactants, their complex, or any intermediate that is reached before that rise's top. B3LYP-D4, with estimated thermal terms, judges which minima off the path are so reached. But where such a minimum seemed deep enough to raise the barrier, and its way in lay within about 30 kJ/mol of that top, ωB97M-V at 25 °C settles it for all methods. Every method's barrier is along the path that is lowest by ωB97M-V, which needn't be its own lowest. Rates are Eyring's, with no tunnelling or recrossing. The continuum is that of pure water at 25 °C at every temperature, which is a rough stand-in for a hot or concentrated bath, and its own entropy is counted in the energy. Bringing molecules together costs a gas's entropy here, so a barrier from the separate reactants probably grows too fast with temperature, by roughly 15 kJ/mol in 100 K, and these rates give no reliable activation energy."}, "known_errors": "These calculations missed their check against measurements, in every method. On 31 measured rates of molecules in water, ωB97M-V's barriers are 13 kJ/mol (17%) off on average, which is over a hundredfold in rate. It orders 49 of 53 clearly different pairs of molecules' rates rightly, but its differences are about as far off as the measured ones are large. Against 19 etch rates of Si, Ge and their compounds, each taken as one site's barrier, it's 27 kJ/mol (30%) off, and orders only 16 of 21 clear pairs rightly, so it doesn't predict selectivities. Its 22 activation energies are 30 kJ/mol (51%) too low on average. No molecule tested an oxidation, fluoride's attack on Si, or any bond of Si or Ge but Si–O, and nothing tested HfO₂, ZrO₂, a low-k film or any III–V compound but AlN. For Si–N bonds, ωB97M-V's barriers are 38 kJ/mol (40%) too low on average against six etch rates of silicon nitride, and they wrongly make it faster than silica in dilute HF. Water's own path also runs in such a bath, so a barrier above water's doesn't mean that this etchant slows the step. In our own tests, three new searches in place of the one, with an earlier and less thorough way of following them up, moved 102 barriers by 4 kJ/mol (6%) on average, 13 of them by over 10, and by at most 26. Converging and vibrating the structures again in a triple-zeta basis on every atom moved 21 smaller cases' barriers by 1.2 kJ/mol (1.4%) on average, and by at most 4. The forces leave out the grid's response. Adding it, on a finer grid, moved 34 structures' free energies by 0.3 kJ/mol on average (0.4% of a typical barrier), and by at most 3.", "separate_reactants": {"about": "The zero of every level is the cluster alone at 1 mol/L, and the etchant together with its waters at 1 mol/L, each in the continuum.", "cluster": {"centre": "Si4", "centre's_charge": 1.71, "centre's_neighbours": [{"atoms": "Si4–N2", "group": "N(C)(C), which leaves", "length_ang": 1.728, "bond_order": 0.76, "charge": -0.7, "hydrogen_bonds_accepted": 0}, {"atoms": "Si4–N5", "group": "NH₂", "length_ang": 1.725, "bond_order": 0.8, "charge": -1.05, "hydrogen_bonds_accepted": 0, "angle_from_the_leaving_atom": 105}, {"atoms": "Si4–N6", "group": "NH₂", "length_ang": 1.725, "bond_order": 0.8, "charge": -1.05, "hydrogen_bonds_accepted": 0, "angle_from_the_leaving_atom": 105}, {"atoms": "Si4–N7", "group": "NH₂", "length_ang": 1.729, "bond_order": 0.79, "charge": -1.06, "hydrogen_bonds_accepted": 0, "angle_from_the_leaving_atom": 121}], "highest_filled_eV": -8.281, "lowest_empty_eV": 0.915}, "etchant_with_its_waters": {"molecules": "H₃PO₄ + 4 H₂O", "highest_filled_eV": -11.133}}, "mechanism": "associative: the centre takes a new group, and the bond breaks afterwards", "lowest_path_found": [{"point": "the reactants' complex", "molecules": "SiC₂H₁₃N₄⁺ + H₂PO₄⁻ + 4 H₂O", "free_energy_at_25_C_kJ_per_mol": {"ωB97M-V": -38.1, "PBE0-D3(BJ)": -47.2, "r²SCAN-D4": -46.2, "LC-ωPBE-D3(BJ)": -46.4, "ωB97M-V in C-PCM": -20.7}, "energy_without_thermal_terms_by_ωB97M-V_kJ_per_mol": -106.7, "centre": "Si4", "centre's_charge": 1.77, "centre's_neighbours": [{"atoms": "Si4–N2", "group": "NH(C)(C), which leaves", "length_ang": 1.859, "bond_order": 0.53, "charge": -0.51, "hydrogen_bonds_accepted": 0}, {"atoms": "Si4–N5", "group": "NH₂", "length_ang": 1.689, "bond_order": 0.88, "charge": -1.04, "hydrogen_bonds_accepted": 0, "angle_from_the_leaving_atom": 109}, {"atoms": "Si4–N6", "group": "NH₂", "length_ang": 1.719, "bond_order": 0.81, "charge": -1.01, "hydrogen_bonds_accepted": 1, "angle_from_the_leaving_atom": 105}, {"atoms": "Si4–N7", "group": "NH₂", "length_ang": 1.709, "bond_order": 0.84, "charge": -1.01, "hydrogen_bonds_accepted": 1, "angle_from_the_leaving_atom": 104}]}, {"point": "saddle 1", "what": "Between the two ends of its descents, Si4–O11 forms and H33 moves from O12 to N6.", "unstable_mode_per_cm": "125i", "that_mode_mostly_changes": ["Si4–O11"], "free_energy_at_25_C_kJ_per_mol": {"ωB97M-V": -10.0, "PBE0-D3(BJ)": -13.7, "r²SCAN-D4": -13.8, "LC-ωPBE-D3(BJ)": -17.8, "ωB97M-V in C-PCM": 13.9}, "energy_without_thermal_terms_by_ωB97M-V_kJ_per_mol": -83.8, "centre": "Si4", "centre's_charge": 1.71, "centre's_neighbours": [{"atoms": "Si4–N2", "group": "NH(C)(C), which leaves", "length_ang": 1.914, "bond_order": 0.51, "charge": -0.49, "hydrogen_bonds_accepted": 0}, {"atoms": "Si4–N5", "group": "NH₂", "length_ang": 1.717, "bond_order": 0.83, "charge": -0.99, "hydrogen_bonds_accepted": 1, "angle_from_the_leaving_atom": 97}, {"atoms": "Si4–N6", "group": "NH₂", "length_ang": 1.737, "bond_order": 0.76, "charge": -0.98, "hydrogen_bonds_accepted": 1, "angle_from_the_leaving_atom": 100}, {"atoms": "Si4–N7", "group": "NH₂", "length_ang": 1.717, "bond_order": 0.83, "charge": -0.99, "hydrogen_bonds_accepted": 1, "angle_from_the_leaving_atom": 98}, {"atoms": "Si4–O11", "group": "O(P)", "length_ang": 2.395, "bond_order": 0.18, "charge": -1.03, "hydrogen_bonds_accepted": 1, "angle_from_the_leaving_atom": 172}], "other_changing_bonds": [{"atoms": "O12–H33", "length_ang": 1.021, "bond_order": 0.67}]}, {"point": "intermediate 1", "what": "an adduct", "molecules": "SiC₂H₁₅PN₄O₄ + 4 H₂O", "free_energy_at_25_C_kJ_per_mol": {"ωB97M-V": -91.1, "PBE0-D3(BJ)": -93.4, "r²SCAN-D4": -97.8, "LC-ωPBE-D3(BJ)": -100.5, "ωB97M-V in C-PCM": -70.6}, "energy_without_thermal_terms_by_ωB97M-V_kJ_per_mol": -183.4, "centre": "Si4", "centre's_charge": 1.72, "centre's_neighbours": [{"atoms": "Si4–N2", "group": "NH(C)(C), which leaves", "length_ang": 2.001, "bond_order": 0.44, "charge": -0.47, "hydrogen_bonds_accepted": 0}, {"atoms": "Si4–N5", "group": "NH₃", "length_ang": 1.979, "bond_order": 0.45, "charge": -0.76, "hydrogen_bonds_accepted": 0, "angle_from_the_leaving_atom": 175}, {"atoms": "Si4–N6", "group": "NH₂", "length_ang": 1.733, "bond_order": 0.79, "charge": -1.0, "hydrogen_bonds_accepted": 1, "angle_from_the_leaving_atom": 92}, {"atoms": "Si4–N7", "group": "NH₂", "length_ang": 1.725, "bond_order": 0.81, "charge": -1.0, "hydrogen_bonds_accepted": 1, "angle_from_the_leaving_atom": 92}, {"atoms": "Si4–O12", "group": "O(P)", "length_ang": 1.658, "bond_order": 0.65, "charge": -0.99, "hydrogen_bonds_accepted": 0, "angle_from_the_leaving_atom": 86}]}, {"point": "saddle 2", "what": "Between the two ends of its descents, H23 moves from O14 to N5 and H35 moves from O13 to O14.", "unstable_mode_per_cm": "665i", "that_mode_mostly_changes": ["N5–H23", "O14–H23"], "free_energy_at_25_C_kJ_per_mol": {"ωB97M-V": -60.1, "PBE0-D3(BJ)": -73.0, "r²SCAN-D4": -82.5, "LC-ωPBE-D3(BJ)": -74.5, "ωB97M-V in C-PCM": -33.3}, "energy_without_thermal_terms_by_ωB97M-V_kJ_per_mol": -147.5, "centre": "Si4", "centre's_charge": 1.74, "centre's_neighbours": [{"atoms": "Si4–N2", "group": "NH(C)(C), which leaves", "length_ang": 1.985, "bond_order": 0.45, "charge": -0.48, "hydrogen_bonds_accepted": 0}, {"atoms": "Si4–N5", "group": "NH₂", "length_ang": 1.793, "bond_order": 0.66, "charge": -0.92, "hydrogen_bonds_accepted": 1, "angle_from_the_leaving_atom": 92}, {"atoms": "Si4–N6", "group": "NH₂", "length_ang": 1.7, "bond_order": 0.89, "charge": -1.02, "hydrogen_bonds_accepted": 0, "angle_from_the_leaving_atom": 91}, {"atoms": "Si4–N7", "group": "NH₃", "length_ang": 1.98, "bond_order": 0.44, "charge": -0.76, "hydrogen_bonds_accepted": 0, "angle_from_the_leaving_atom": 180}, {"atoms": "Si4–O12", "group": "O(P)", "length_ang": 1.647, "bond_order": 0.69, "charge": -1.0, "hydrogen_bonds_accepted": 0, "angle_from_the_leaving_atom": 90}], "other_changing_bonds": [{"atoms": "N5–H23", "length_ang": 1.377, "bond_order": 0.36}, {"atoms": "O13–H35", "length_ang": 1.468, "bond_order": 0.22}, {"atoms": "O14–H23", "length_ang": 1.154, "bond_order": 0.49}, {"atoms": "O14–H35", "length_ang": 1.048, "bond_order": 0.62}]}, {"point": "intermediate 2", "what": "an adduct", "molecules": "SiC₂H₁₅PN₄O₄ + 4 H₂O", "free_energy_at_25_C_kJ_per_mol": {"ωB97M-V": -78.4, "PBE0-D3(BJ)": -82.5, "r²SCAN-D4": -88.0, "LC-ωPBE-D3(BJ)": -90.9, "ωB97M-V in C-PCM": -51.0}, "energy_without_thermal_terms_by_ωB97M-V_kJ_per_mol": -173.1, "centre": "Si4", "centre's_charge": 1.74, "centre's_neighbours": [{"atoms": "Si4–N2", "group": "NH(C)(C), which leaves", "length_ang": 1.968, "bond_order": 0.46, "charge": -0.47, "hydrogen_bonds_accepted": 0}, {"atoms": "Si4–N5", "group": "NH₃", "length_ang": 1.857, "bond_order": 0.55, "charge": -0.8, "hydrogen_bonds_accepted": 0, "angle_from_the_leaving_atom": 91}, {"atoms": "Si4–N6", "group": "NH₂", "length_ang": 1.689, "bond_order": 0.92, "charge": -1.01, "hydrogen_bonds_accepted": 0, "angle_from_the_leaving_atom": 92}, {"atoms": "Si4–N7", "group": "NH₃", "length_ang": 1.961, "bond_order": 0.47, "charge": -0.77, "hydrogen_bonds_accepted": 0, "angle_from_the_leaving_atom": 179}, {"atoms": "Si4–O12", "group": "O(P)", "length_ang": 1.646, "bond_order": 0.71, "charge": -1.0, "hydrogen_bonds_accepted": 0, "angle_from_the_leaving_atom": 91}]}, {"point": "saddle 3", "what": "Between the two ends of its descents, Si4–O8 forms and H35 moves from O8 to O13.", "unstable_mode_per_cm": "144i", "that_mode_mostly_changes": ["Si4–O8"], "free_energy_at_25_C_kJ_per_mol": {"ωB97M-V": -37.0, "PBE0-D3(BJ)": -34.4, "r²SCAN-D4": -42.7, "LC-ωPBE-D3(BJ)": -46.6, "ωB97M-V in C-PCM": -3.5}, "energy_without_thermal_terms_by_ωB97M-V_kJ_per_mol": -135.5, "centre": "Si4", "centre's_charge": 1.71, "centre's_neighbours": [{"atoms": "Si4–N2", "group": "NH(C)(C), which leaves", "length_ang": 1.984, "bond_order": 0.47, "charge": -0.47, "hydrogen_bonds_accepted": 0}, {"atoms": "Si4–N5", "group": "NH₃", "length_ang": 1.943, "bond_order": 0.49, "charge": -0.76, "hydrogen_bonds_accepted": 0, "angle_from_the_leaving_atom": 177}, {"atoms": "Si4–N6", "group": "NH₂", "length_ang": 1.747, "bond_order": 0.78, "charge": -0.98, "hydrogen_bonds_accepted": 1, "angle_from_the_leaving_atom": 92}, {"atoms": "Si4–N7", "group": "NH₃", "length_ang": 1.886, "bond_order": 0.53, "charge": -0.77, "hydrogen_bonds_accepted": 0, "angle_from_the_leaving_atom": 91}, {"atoms": "Si4–O8", "group": "OH₂", "length_ang": 2.406, "bond_order": 0.18, "charge": -0.76, "hydrogen_bonds_accepted": 0, "angle_from_the_leaving_atom": 96}, {"atoms": "Si4–O12", "group": "O(P)", "length_ang": 1.653, "bond_order": 0.68, "charge": -1.0, "hydrogen_bonds_accepted": 0, "angle_from_the_leaving_atom": 85}]}, {"point": "intermediate 3", "what": "an adduct", "molecules": "SiC₂H₁₇PN₄O₅ + 3 H₂O", "free_energy_at_25_C_kJ_per_mol": {"ωB97M-V": -98.4, "PBE0-D3(BJ)": -97.3, "r²SCAN-D4": -105.0, "LC-ωPBE-D3(BJ)": -110.9, "ωB97M-V in C-PCM": -76.3}, "energy_without_thermal_terms_by_ωB97M-V_kJ_per_mol": -198.4, "centre": "Si4", "centre's_charge": 1.71, "centre's_neighbours": [{"atoms": "Si4–N2", "group": "NH(C)(C), which leaves", "length_ang": 2.018, "bond_order": 0.43, "charge": -0.47, "hydrogen_bonds_accepted": 0}, {"atoms": "Si4–N5", "group": "NH₃", "length_ang": 1.97, "bond_order": 0.47, "charge": -0.75, "hydrogen_bonds_accepted": 0, "angle_from_the_leaving_atom": 92}, {"atoms": "Si4–N6", "group": "NH₂", "length_ang": 1.81, "bond_order": 0.67, "charge": -0.99, "hydrogen_bonds_accepted": 1, "angle_from_the_leaving_atom": 96}, {"atoms": "Si4–N7", "group": "NH₃", "length_ang": 1.975, "bond_order": 0.45, "charge": -0.75, "hydrogen_bonds_accepted": 0, "angle_from_the_leaving_atom": 172}, {"atoms": "Si4–O8", "group": "OH", "length_ang": 1.738, "bond_order": 0.59, "charge": -0.88, "hydrogen_bonds_accepted": 1, "angle_from_the_leaving_atom": 90}, {"atoms": "Si4–O12", "group": "O(P)", "length_ang": 1.75, "bond_order": 0.55, "charge": -1.0, "hydrogen_bonds_accepted": 0, "angle_from_the_leaving_atom": 87}]}, {"point": "saddle 4", "what": "Between the two ends of its descents, Si4–O12 breaks.", "unstable_mode_per_cm": "106i", "that_mode_mostly_changes": ["Si4–O12"], "free_energy_at_25_C_kJ_per_mol": {"ωB97M-V": -44.2, "PBE0-D3(BJ)": -40.0, "r²SCAN-D4": -50.4, "LC-ωPBE-D3(BJ)": -51.5, "ωB97M-V in C-PCM": -17.6}, "energy_without_thermal_terms_by_ωB97M-V_kJ_per_mol": -139.7, "centre": "Si4", "centre's_charge": 1.72, "centre's_neighbours": [{"atoms": "Si4–N2", "group": "NH(C)(C), which leaves", "length_ang": 1.966, "bond_order": 0.48, "charge": -0.47, "hydrogen_bonds_accepted": 0}, {"atoms": "Si4–N5", "group": "NH₃", "length_ang": 1.905, "bond_order": 0.53, "charge": -0.77, "hydrogen_bonds_accepted": 0, "angle_from_the_leaving_atom": 88}, {"atoms": "Si4–N6", "group": "NH₂", "length_ang": 1.721, "bond_order": 0.81, "charge": -1.05, "hydrogen_bonds_accepted": 0, "angle_from_the_leaving_atom": 96}, {"atoms": "Si4–N7", "group": "NH₃", "length_ang": 1.964, "bond_order": 0.47, "charge": -0.76, "hydrogen_bonds_accepted": 0, "angle_from_the_leaving_atom": 168}, {"atoms": "Si4–O12", "group": "O(P)", "length_ang": 2.529, "bond_order": 0.14, "charge": -1.04, "hydrogen_bonds_accepted": 1, "angle_from_the_leaving_atom": 83}, {"atoms": "Si4–O15", "group": "OH", "length_ang": 1.675, "bond_order": 0.7, "charge": -0.92, "hydrogen_bonds_accepted": 0, "angle_from_the_leaving_atom": 94}], "other_imaginary_modes_counted_as_real_per_cm": ["32i"]}, {"point": "intermediate 4", "what": "an adduct", "molecules": "SiC₂H₁₆N₄O²⁺ + HPO₄²⁻ + 3 H₂O", "free_energy_at_25_C_kJ_per_mol": {"ωB97M-V": -85.6, "PBE0-D3(BJ)": -89.5, "r²SCAN-D4": -99.6, "LC-ωPBE-D3(BJ)": -95.4, "ωB97M-V in C-PCM": -61.9}, "energy_without_thermal_terms_by_ωB97M-V_kJ_per_mol": -179.3, "centre": "Si4", "centre's_charge": 1.74, "centre's_neighbours": [{"atoms": "Si4–N2", "group": "NH(C)(C), which leaves", "length_ang": 1.967, "bond_order": 0.47, "charge": -0.48, "hydrogen_bonds_accepted": 0}, {"atoms": "Si4–N5", "group": "NH₃", "length_ang": 1.858, "bond_order": 0.55, "charge": -0.8, "hydrogen_bonds_accepted": 0, "angle_from_the_leaving_atom": 91}, {"atoms": "Si4–N6", "group": "NH₂", "length_ang": 1.695, "bond_order": 0.9, "charge": -1.02, "hydrogen_bonds_accepted": 0, "angle_from_the_leaving_atom": 92}, {"atoms": "Si4–N7", "group": "NH₃", "length_ang": 1.99, "bond_order": 0.43, "charge": -0.76, "hydrogen_bonds_accepted": 0, "angle_from_the_leaving_atom": 177}, {"atoms": "Si4–O15", "group": "OH", "length_ang": 1.631, "bond_order": 0.79, "charge": -0.95, "hydrogen_bonds_accepted": 0, "angle_from_the_leaving_atom": 94}]}, {"point": "saddle 5", "what": "Between the two ends of its descents, H30 moves from N7 to O13.", "unstable_mode_per_cm": "918i", "that_mode_mostly_changes": ["N7–H30", "O13–H30"], "free_energy_at_25_C_kJ_per_mol": {"ωB97M-V": -74.5, "PBE0-D3(BJ)": -84.5, "r²SCAN-D4": -93.0, "LC-ωPBE-D3(BJ)": -87.6, "ωB97M-V in C-PCM": -51.0}, "energy_without_thermal_terms_by_ωB97M-V_kJ_per_mol": -154.1, "centre": "Si4", "centre's_charge": 1.74, "centre's_neighbours": [{"atoms": "Si4–N2", "group": "NH(C)(C), which leaves", "length_ang": 1.99, "bond_order": 0.44, "charge": -0.48, "hydrogen_bonds_accepted": 0}, {"atoms": "Si4–N5", "group": "NH₂", "length_ang": 1.696, "bond_order": 0.9, "charge": -1.01, "hydrogen_bonds_accepted": 0, "angle_from_the_leaving_atom": 92}, {"atoms": "Si4–N6", "group": "NH₃", "length_ang": 1.996, "bond_order": 0.43, "charge": -0.76, "hydrogen_bonds_accepted": 0, "angle_from_the_leaving_atom": 177}, {"atoms": "Si4–N7", "group": "NH₂", "length_ang": 1.805, "bond_order": 0.64, "charge": -0.89, "hydrogen_bonds_accepted": 1, "angle_from_the_leaving_atom": 91}, {"atoms": "Si4–O16", "group": "OH", "length_ang": 1.651, "bond_order": 0.71, "charge": -0.92, "hydrogen_bonds_accepted": 1, "angle_from_the_leaving_atom": 92}], "other_changing_bonds": [{"atoms": "N7–H30", "length_ang": 1.284, "bond_order": 0.43}, {"atoms": "O13–H30", "length_ang": 1.22, "bond_order": 0.42}]}, {"point": "intermediate 5", "what": "an adduct", "molecules": "SiC₂H₁₅N₄O⁺ + H₂PO₄⁻ + 3 H₂O", "free_energy_at_25_C_kJ_per_mol": {"ωB97M-V": -85.6, "PBE0-D3(BJ)": -89.5, "r²SCAN-D4": -95.3, "LC-ωPBE-D3(BJ)": -93.9, "ωB97M-V in C-PCM": -70.3}, "energy_without_thermal_terms_by_ωB97M-V_kJ_per_mol": -172.1, "centre": "Si4", "centre's_charge": 1.72, "centre's_neighbours": [{"atoms": "Si4–N2", "group": "NH(C)(C), which leaves", "length_ang": 2.008, "bond_order": 0.42, "charge": -0.48, "hydrogen_bonds_accepted": 0}, {"atoms": "Si4–N5", "group": "NH₂", "length_ang": 1.703, "bond_order": 0.87, "charge": -1.02, "hydrogen_bonds_accepted": 0, "angle_from_the_leaving_atom": 92}, {"atoms": "Si4–N6", "group": "NH₃", "length_ang": 1.995, "bond_order": 0.43, "charge": -0.76, "hydrogen_bonds_accepted": 0, "angle_from_the_leaving_atom": 178}, {"atoms": "Si4–N7", "group": "NH₂", "length_ang": 1.76, "bond_order": 0.74, "charge": -0.99, "hydrogen_bonds_accepted": 1, "angle_from_the_leaving_atom": 91}, {"atoms": "Si4–O16", "group": "OH", "length_ang": 1.664, "bond_order": 0.68, "charge": -0.91, "hydrogen_bonds_accepted": 1, "angle_from_the_leaving_atom": 90}]}, {"point": "saddle 6", "what": "Between the two ends of its descents, Si4–N2 breaks.", "unstable_mode_per_cm": "65i", "that_mode_mostly_changes": ["N2–Si4"], "free_energy_at_25_C_kJ_per_mol": {"ωB97M-V": -53.1, "PBE0-D3(BJ)": -58.9, "r²SCAN-D4": -64.6, "LC-ωPBE-D3(BJ)": -57.1, "ωB97M-V in C-PCM": -48.1}, "energy_without_thermal_terms_by_ωB97M-V_kJ_per_mol": -119.8, "centre": "Si4", "centre's_charge": 1.83, "centre's_neighbours": [{"atoms": "Si4–N2", "group": "NH(C)(C), which leaves", "length_ang": 3.069, "bond_order": 0.05, "charge": -0.52, "hydrogen_bonds_accepted": 0}, {"atoms": "Si4–N5", "group": "NH₂", "length_ang": 1.679, "bond_order": 0.88, "charge": -1.05, "hydrogen_bonds_accepted": 0, "angle_from_the_leaving_atom": 87}, {"atoms": "Si4–N6", "group": "NH₃", "length_ang": 1.873, "bond_order": 0.51, "charge": -0.79, "hydrogen_bonds_accepted": 0, "angle_from_the_leaving_atom": 164}, {"atoms": "Si4–N7", "group": "NH₂", "length_ang": 1.718, "bond_order": 0.8, "charge": -1.0, "hydrogen_bonds_accepted": 1, "angle_from_the_leaving_atom": 71}, {"atoms": "Si4–O16", "group": "OH", "length_ang": 1.615, "bond_order": 0.83, "charge": -0.93, "hydrogen_bonds_accepted": 0, "angle_from_the_leaving_atom": 77}], "other_imaginary_modes_counted_as_real_per_cm": ["3i"]}, {"point": "the products' complex", "molecules": "SiH₁₀N₃O₂⁺ + HPO₄²⁻ + C₂H₈N⁺ + 2 H₂O", "free_energy_at_25_C_kJ_per_mol": {"ωB97M-V": -153.7, "PBE0-D3(BJ)": -155.9, "r²SCAN-D4": -166.4, "LC-ωPBE-D3(BJ)": -162.4, "ωB97M-V in C-PCM": -131.8}, "energy_without_thermal_terms_by_ωB97M-V_kJ_per_mol": -246.5, "centre": "Si4", "centre's_charge": 1.78, "centre's_neighbours": [{"atoms": "Si4–N2", "group": "NH₂(C)(C), which leaves", "length_ang": 3.802, "bond_order": 0, "charge": -0.34, "hydrogen_bonds_accepted": 0}, {"atoms": "Si4–N5", "group": "NH₂", "length_ang": 1.711, "bond_order": 0.84, "charge": -1.05, "hydrogen_bonds_accepted": 0}, {"atoms": "Si4–N6", "group": "NH₃", "length_ang": 1.933, "bond_order": 0.47, "charge": -0.77, "hydrogen_bonds_accepted": 0}, {"atoms": "Si4–N7", "group": "NH₃", "length_ang": 1.985, "bond_order": 0.43, "charge": -0.76, "hydrogen_bonds_accepted": 0}, {"atoms": "Si4–O14", "group": "OH", "length_ang": 1.689, "bond_order": 0.66, "charge": -0.9, "hydrogen_bonds_accepted": 1}, {"atoms": "Si4–O16", "group": "OH", "length_ang": 1.652, "bond_order": 0.74, "charge": -0.95, "hydrogen_bonds_accepted": 0}]}], "other_minima": [{"point": "intermediate 6", "what": "an adduct", "molecules": "SiC₂H₁₇PN₄O₅ + 3 H₂O", "free_energy_at_25_C_kJ_per_mol": {"ωB97M-V": -123.5, "PBE0-D3(BJ)": -121.2, "r²SCAN-D4": -132.0, "LC-ωPBE-D3(BJ)": -136.8, "ωB97M-V in C-PCM": -90.6}, "energy_without_thermal_terms_by_ωB97M-V_kJ_per_mol": -234.9, "centre": "Si4", "centre's_charge": 1.71, "centre's_neighbours": [{"atoms": "Si4–N2", "group": "NH(C)(C), which leaves", "length_ang": 1.985, "bond_order": 0.46, "charge": -0.47, "hydrogen_bonds_accepted": 0}, {"atoms": "Si4–N5", "group": "NH₃", "length_ang": 1.97, "bond_order": 0.46, "charge": -0.77, "hydrogen_bonds_accepted": 0, "angle_from_the_leaving_atom": 173}, {"atoms": "Si4–N6", "group": "NH₃", "length_ang": 1.958, "bond_order": 0.48, "charge": -0.76, "hydrogen_bonds_accepted": 0, "angle_from_the_leaving_atom": 87}, {"atoms": "Si4–N7", "group": "NH₃", "length_ang": 1.962, "bond_order": 0.47, "charge": -0.75, "hydrogen_bonds_accepted": 0, "angle_from_the_leaving_atom": 91}, {"atoms": "Si4–O8", "group": "OH", "length_ang": 1.696, "bond_order": 0.66, "charge": -0.96, "hydrogen_bonds_accepted": 0, "angle_from_the_leaving_atom": 96}, {"atoms": "Si4–O12", "group": "O(P)", "length_ang": 1.709, "bond_order": 0.61, "charge": -1.02, "hydrogen_bonds_accepted": 0, "angle_from_the_leaving_atom": 87}]}], "net_reaction": {"about": "That bond's reaction with the neutral reagent, between separate molecules in the continuum with no explicit water, each at 1 mol/L but for water, which is pure. Against eight measured equilibria, ωB97M-V's net reactions are 28 kJ/mol (109%) too favourable for the four in which HF replaces a borate's OH, and 6 (47%) off on average for the rest.", "smiles": "CN(C)[Si](N)(N)N + O >> CNC + N[Si](N)(N)O", "free_energy_at_25_C_kJ_per_mol": {"ωB97M-V": -68.4, "PBE0-D3(BJ)": -65.8, "r²SCAN-D4": -71.7, "LC-ωPBE-D3(BJ)": -64.7, "CCSD(T)": -67.2, "ωB97M-V in C-PCM": -61.1}, "energy_without_thermal_terms_by_ωB97M-V_kJ_per_mol": -57.4}, "other_saddles_or_held_points": {"about": "These are the structures' own B3LYP-D4 energies, with no thermal terms, above the reactants' complex. None is on the paths above.", "list": [{"between": ["intermediate 6", "intermediate 3"], "is_a_saddle": true, "energy_kJ_per_mol": -44.0, "changing_bonds_ang": ["N–H 1.19", "O–H 1.35"]}, {"between": ["intermediate 3", "an adduct"], "is_a_saddle": true, "energy_kJ_per_mol": -29.2, "changing_bonds_ang": ["O–H 1.22", "O–H 1.39", "O–H 1.08", "O–H 1.19"]}, {"between": ["intermediate 2", "an adduct"], "is_a_saddle": true, "energy_kJ_per_mol": -26.5, "changing_bonds_ang": ["Si–O 2.42"]}, {"between": ["intermediate 3", "an adduct"], "is_a_saddle": true, "energy_kJ_per_mol": 4.7, "changing_bonds_ang": ["O–H 1.27", "O–H 1.03", "O–H 1.15", "O–H 1.54"]}, {"between": ["intermediate 5", "an adduct"], "is_a_saddle": true, "energy_kJ_per_mol": 8.4, "changing_bonds_ang": ["N–H 1.46", "O–H 1.10"]}, {"between": ["an adduct", "an adduct"], "is_a_saddle": true, "energy_kJ_per_mol": 9.9, "changing_bonds_ang": ["O–H 1.15", "O–H 1.29"]}, {"between": ["intermediate 4", "an adduct"], "is_a_saddle": true, "energy_kJ_per_mol": 14.4, "changing_bonds_ang": ["Si–O 2.86"]}, {"between": ["intermediate 1", "an adduct"], "is_a_saddle": true, "energy_kJ_per_mol": 27.2, "changing_bonds_ang": ["N–H 1.39", "O–H 1.14", "O–H 1.47", "O–H 1.05"]}, {"between": ["the reactants' complex", "an adduct"], "is_a_saddle": true, "energy_kJ_per_mol": 28.7, "changing_bonds_ang": ["Si–O 2.43"]}]}, "starts_in_the_search": 8562, "series": ["Si(NH₂)₃ bound to N, in which what changes is the group that leaves", "Si(NH₂)₃–N(CH₃)₂ with each etchant"], "structures_ang": {"the separate cluster": ["C -1.256 0.405 1.543", "N -0.023 0.363 0.769", "C 1.153 0.417 1.625", "Si 0.029 -0.207 -0.862", "N -1.438 0.352 -1.575", "N 1.564 0.300 -1.463", "N 0.012 -1.897 -1.226", "H -2.136 0.360 0.888", "H -1.323 -0.439 2.261", "H -1.317 1.338 2.135", "H 2.076 0.389 1.033", "H 1.160 1.347 2.225", "H 1.183 -0.430 2.341", "H -1.742 1.312 -1.429", "H -1.671 0.048 -2.518", "H 1.890 1.249 -1.295", "H 1.852 -0.014 -2.387", "H 0.826 -2.462 -0.997", "H -0.840 -2.430 -1.067"], "the reactants' complex": ["C 0.947 1.801 -1.352", "N 0.514 0.381 -1.202", "C 1.634 -0.556 -1.525", "Si -1.024 -0.061 -2.147", "N -0.643 -0.180 -3.788", "N -1.519 -1.574 -1.496", "N -2.135 1.155 -1.692", "O 2.830 -2.156 3.641", "O 0.155 -1.919 3.286", "P -0.414 -1.281 2.058", "O 0.293 -0.050 1.512", "O -1.938 -0.913 2.329", "O -0.433 -2.401 0.916", "O -2.775 1.235 1.102", "O 3.028 0.110 1.951", "O -0.482 2.483 2.045", "H 0.180 2.465 -0.937", "H 1.883 1.944 -0.797", "H 1.112 2.027 -2.414", "H 1.290 -1.591 -1.415", "H 2.458 -0.371 -0.825", "H 1.969 -0.381 -2.555", "H -0.385 0.641 -4.333", "H -0.239 -1.028 -4.182", "H -2.490 -1.608 -1.178", "H -0.793 -2.083 0.034", "H -3.071 1.057 -2.093", "H -1.856 2.133 -1.782", "H 3.001 -1.990 4.581", "H 1.844 -2.094 3.545", "H -1.344 -2.400 -2.073", "H -0.117 1.575 1.884", "H -2.282 -0.107 1.816", "H -2.074 1.843 1.434", "H -2.578 1.159 0.135", "H 3.122 -0.648 2.566", "H 2.065 0.101 1.747", "H 0.320 0.237 -0.176", "H -0.055 3.045 1.381"], "saddle 1": ["C 0.371 0.510 2.865", "N 0.599 1.204 1.564", "C 1.921 1.893 1.578", "Si 0.241 0.113 0.032", "N 0.306 1.363 -1.144", "N -1.404 -0.342 0.353", "N 1.383 -1.130 0.343", "O -1.458 3.189 1.536", "O -0.825 -3.546 -1.850", "P -1.025 -2.084 -2.476", "O 0.093 -1.180 -1.978", "O -2.378 -1.524 -1.836", "O -1.190 -2.250 -3.948", "O -2.188 2.721 -1.082", "O 2.501 -0.935 -3.195", "O -0.155 -3.473 0.741", "H 1.134 -0.265 3.013", "H 0.443 1.246 3.678", "H -0.625 0.056 2.875", "H 1.966 2.562 2.448", "H 2.053 2.487 0.667", "H 2.726 1.151 1.651", "H 0.404 1.047 -2.106", "H 0.904 2.171 -0.984", "H -2.020 0.439 0.588", "H -1.529 -1.069 1.059", "H 1.799 -1.571 -0.474", "H 2.097 -0.975 1.054", "H -1.847 3.058 0.637", "H -2.154 2.917 2.154", "H -0.583 -3.548 -0.878", "H -0.127 1.955 1.525", "H -2.136 -1.033 -0.974", "H -2.898 2.073 -1.200", "H -1.348 2.203 -1.193", "H 2.492 -1.485 -3.992", "H 1.606 -1.061 -2.793", "H 0.413 -4.213 1.006", "H 0.437 -2.675 0.736"], "intermediate 1": ["C 1.016 1.866 1.582", "N 1.420 1.045 0.407", "C 2.882 1.178 0.181", "Si 0.631 -0.794 0.417", "N -0.294 -2.543 0.440", "N 1.336 -1.174 -1.119", "N 1.274 -1.135 1.982", "O -0.048 0.337 -3.111", "O -2.875 -1.199 -0.580", "P -2.419 0.042 0.317", "O -2.943 -0.202 1.703", "O -0.836 -0.028 0.332", "O -2.778 1.339 -0.359", "O -0.567 2.469 -1.433", "O -1.076 -0.612 3.690", "O -2.402 -0.959 -3.153", "H 1.583 1.551 2.467", "H -0.055 1.743 1.768", "H 1.236 2.923 1.379", "H 3.168 2.238 0.231", "H 3.430 0.623 0.955", "H 3.158 0.795 -0.808", "H 0.340 -3.348 0.409", "H -0.941 -2.638 -0.350", "H 2.253 -0.804 -1.356", "H 0.944 1.484 -0.395", "H 1.399 -2.104 2.266", "H 2.036 -0.578 2.361", "H -0.225 1.168 -2.610", "H 0.434 -0.227 -2.454", "H -2.714 -1.085 -1.570", "H -0.868 -2.656 1.282", "H 1.294 -2.140 -1.442", "H -0.764 3.353 -1.774", "H -1.414 2.132 -1.035", "H -0.251 -0.754 3.176", "H -1.762 -0.459 2.997", "H -1.544 -0.449 -3.197", "H -3.057 -0.400 -3.597"], "saddle 2": ["C 0.369 0.558 -2.621", "N 0.733 1.084 -1.277", "C 1.682 2.218 -1.420", "Si 1.211 -0.328 0.034", "N 1.140 0.831 1.400", "N 2.628 -0.705 -0.826", "N 1.689 -1.727 1.351", "O -0.560 -2.262 3.305", "O -2.498 -1.515 -1.195", "P -1.774 -1.359 0.129", "O -1.788 -2.608 0.998", "O -0.225 -1.085 -0.247", "O -2.251 -0.113 0.907", "O -0.828 0.351 2.913", "O -3.117 0.668 -2.624", "O -1.882 2.134 -0.551", "H 1.266 0.179 -3.128", "H -0.065 1.368 -3.224", "H -0.360 -0.249 -2.513", "H 1.211 3.018 -2.010", "H 1.961 2.617 -0.438", "H 2.589 1.883 -1.939", "H 0.104 0.570 2.270", "H 1.005 1.814 1.159", "H 2.911 -0.263 -1.694", "H -0.151 1.489 -0.909", "H 1.737 -2.642 0.891", "H 1.001 -1.836 2.109", "H -0.927 -2.792 4.027", "H 2.599 -1.582 1.800", "H -1.091 -2.478 2.477", "H 1.978 0.801 1.989", "H 3.275 -1.440 -0.557", "H -0.698 -0.576 3.267", "H -1.521 0.196 2.143", "H -2.324 1.817 -1.368", "H -4.083 0.742 -2.600", "H -2.041 1.376 0.069", "H -2.908 -0.155 -2.097"], "intermediate 2": ["C 0.394 0.955 -2.167", "N 0.732 1.010 -0.716", "C 1.635 2.157 -0.441", "Si 1.212 -0.750 0.021", "N 1.358 -0.043 1.732", "N 2.552 -0.863 -1.002", "N 1.674 -2.503 0.768", "O -0.038 -2.119 3.076", "O -2.732 -1.364 -0.893", "P -1.861 -0.877 0.247", "O -2.121 -1.582 1.568", "O -0.331 -1.285 -0.184", "O -1.843 0.652 0.389", "O -0.615 1.910 2.374", "O -3.031 -0.071 -3.204", "O -2.936 2.231 -1.549", "H 1.312 0.885 -2.763", "H -0.143 1.872 -2.445", "H -0.243 0.087 -2.368", "H 1.178 3.079 -0.827", "H 1.799 2.271 0.636", "H 2.599 1.998 -0.941", "H 0.751 0.786 1.934", "H 2.320 0.217 1.978", "H 2.823 -0.160 -1.681", "H -0.175 1.193 -0.247", "H 1.525 -3.237 0.068", "H 1.082 -2.742 1.577", "H -0.273 -2.246 4.006", "H 2.648 -2.591 1.080", "H -0.892 -1.926 2.582", "H 1.037 -0.747 2.431", "H 3.181 -1.660 -1.024", "H -0.975 1.665 3.239", "H -1.196 1.449 1.706", "H -3.046 1.560 -2.255", "H -3.901 -0.332 -3.538", "H -2.541 1.698 -0.815", "H -2.917 -0.580 -2.350"], "saddle 3": ["C 2.294 -0.865 1.324", "N 0.828 -0.950 1.096", "C 0.145 -1.385 2.344", "Si -0.063 0.561 0.168", "N -1.004 1.991 -0.750", "N 0.795 1.732 1.141", "N 1.055 0.359 -1.338", "O -1.810 0.853 1.795", "O -2.687 -2.287 -1.211", "P -2.673 -0.808 -0.860", "O -2.808 0.123 -2.072", "O -1.174 -0.571 -0.297", "O -3.602 -0.412 0.286", "O -0.659 0.289 -3.644", "O 3.001 2.495 -0.443", "O -0.102 -3.227 -0.685", "H 2.507 -0.166 2.143", "H 2.674 -1.859 1.601", "H 2.811 -0.524 0.420", "H 0.619 -2.307 2.710", "H -0.912 -1.573 2.135", "H 0.238 -0.601 3.106", "H -1.543 2.573 -0.102", "H -1.690 1.590 -1.417", "H 1.133 1.427 2.052", "H 0.663 -1.725 0.430", "H 0.498 0.398 -2.222", "H 1.529 -0.549 -1.380", "H -0.519 -0.542 -4.122", "H -2.053 1.755 2.049", "H 3.806 2.067 -0.115", "H -0.394 2.630 -1.270", "H 0.330 2.628 1.282", "H -1.505 0.156 -3.126", "H -2.611 0.450 1.350", "H 1.796 1.075 -1.383", "H 2.300 2.267 0.224", "H -0.182 -4.137 -0.362", "H -1.032 -2.931 -0.857"], "intermediate 3": ["C -0.513 0.592 2.823", "N -0.964 0.322 1.439", "C -2.132 1.173 1.113", "Si 0.498 0.104 0.064", "N -0.152 1.638 -0.987", "N 1.646 1.266 0.843", "N 1.738 -0.250 -1.431", "O 1.083 -1.298 0.910", "O -1.077 -3.279 -1.395", "P -1.747 -1.961 -0.762", "O -2.877 -1.588 -1.691", "O -0.632 -0.861 -0.862", "O -2.102 -2.203 0.685", "O -2.468 0.903 -2.683", "O 3.628 2.080 -0.856", "O 1.212 -3.754 -0.102", "H -0.182 1.634 2.912", "H -1.347 0.421 3.520", "H 0.315 -0.076 3.085", "H -2.934 0.997 1.845", "H -2.509 0.934 0.113", "H -1.849 2.234 1.158", "H -0.415 2.448 -0.420", "H -0.971 1.403 -1.578", "H 2.118 0.916 1.677", "H 1.244 -2.837 0.292", "H 2.137 -1.185 -1.315", "H 2.526 0.408 -1.484", "H -2.666 -0.005 -2.329", "H 1.744 -1.145 1.597", "H 4.480 1.827 -0.473", "H 0.575 1.986 -1.618", "H 1.228 2.155 1.121", "H -3.260 1.426 -2.490", "H -1.331 -0.646 1.432", "H 1.274 -0.253 -2.344", "H 2.939 1.814 -0.166", "H 1.968 -3.802 -0.705", "H -0.224 -3.537 -0.938"], "saddle 4": ["C 0.166 2.335 -1.823", "N 0.587 1.605 -0.596", "C 1.625 2.406 0.113", "Si 1.014 -0.298 -0.845", "N 0.956 -0.484 1.050", "N 2.691 -0.081 -1.164", "N 1.158 -2.257 -0.817", "O -0.826 -2.339 2.400", "O -3.747 0.516 -0.265", "P -2.394 0.204 0.598", "O -2.795 -0.606 1.819", "O -1.443 -0.581 -0.317", "O -1.843 1.593 0.899", "O -0.085 1.575 2.921", "O 0.190 -0.424 -2.297", "O -1.686 -3.169 -0.844", "H 0.963 2.289 -2.575", "H -0.029 3.385 -1.561", "H -0.746 1.887 -2.226", "H 1.172 3.340 0.474", "H 2.038 1.857 0.965", "H 2.438 2.650 -0.581", "H 0.676 0.334 1.621", "H 1.900 -0.728 1.370", "H 3.042 0.808 -1.508", "H -0.261 1.613 0.011", "H 1.518 -2.577 -1.721", "H 0.233 -2.710 -0.712", "H -0.996 -3.151 1.901", "H 1.774 -2.654 -0.100", "H -1.606 -1.748 2.203", "H 0.328 -1.243 1.386", "H 3.214 -0.840 -1.594", "H -0.793 1.673 2.230", "H 0.407 2.409 2.895", "H -2.090 -3.640 -0.101", "H -0.769 -0.458 -2.136", "H -1.729 -2.203 -0.598", "H -4.250 -0.288 -0.474"], "intermediate 4": ["C 0.213 1.933 -2.287", "N 0.623 1.355 -0.977", "C 1.525 2.303 -0.267", "Si 1.236 -0.509 -1.101", "N 1.165 -0.695 0.746", "N 2.688 -0.046 -1.844", "N 1.882 -2.392 -1.126", "O -1.902 -0.508 3.756", "O -4.209 1.001 0.228", "P -2.726 0.310 0.166", "O -2.708 -0.803 1.215", "O -2.530 -0.227 -1.248", "O -1.791 1.471 0.488", "O -0.799 -2.679 1.081", "O -0.142 -1.047 -1.788", "O -0.060 1.219 2.506", "H 1.090 2.043 -2.938", "H -0.238 2.921 -2.121", "H -0.519 1.276 -2.768", "H 0.964 3.212 -0.008", "H 1.918 1.853 0.651", "H 2.365 2.579 -0.918", "H 0.789 0.091 1.324", "H 2.082 -0.921 1.148", "H 2.909 0.901 -2.133", "H -0.257 1.330 -0.413", "H 1.967 -2.720 -2.093", "H 1.216 -3.026 -0.673", "H -1.595 -1.389 4.016", "H 2.795 -2.551 -0.684", "H -2.242 -0.619 2.825", "H 0.529 -1.501 0.969", "H 3.399 -0.702 -2.152", "H -1.545 -2.016 1.124", "H -0.828 -3.150 1.926", "H -0.545 0.615 3.108", "H -1.064 -0.670 -1.598", "H -0.733 1.395 1.796", "H -4.924 0.365 0.064"], "saddle 5": ["C -2.354 2.295 -1.034", "N -1.714 0.955 -1.074", "C -2.655 -0.046 -1.642", "Si -0.790 0.361 0.585", "N -2.229 0.459 1.479", "N 0.166 -0.136 2.265", "N 0.432 1.677 0.411", "O 0.434 1.027 -3.015", "O 4.182 0.266 -1.861", "P 3.141 -0.242 -0.904", "O 3.820 -1.475 -0.118", "O 1.857 -0.751 -1.576", "O 2.765 0.795 0.199", "O 2.464 -2.352 2.012", "O 0.126 -3.405 1.086", "O -0.264 -1.027 -0.138", "H -2.614 2.610 -2.055", "H -3.271 2.254 -0.432", "H -1.673 3.034 -0.595", "H -3.526 -0.156 -0.982", "H -2.997 0.293 -2.630", "H -2.146 -1.010 -1.739", "H -3.133 0.704 1.090", "H -2.295 0.247 2.469", "H 0.171 0.591 2.989", "H 1.144 -0.388 2.087", "H 0.317 2.305 -0.387", "H 0.486 2.283 1.236", "H 0.915 1.868 -3.007", "H 1.618 1.204 0.280", "H -0.942 1.023 -1.768", "H 1.631 -2.818 1.744", "H 0.572 -0.958 -0.712", "H 2.976 -3.002 2.515", "H 3.290 -1.810 0.660", "H 1.025 0.390 -2.530", "H -0.554 -3.541 1.763", "H -0.255 -0.967 2.692", "H -0.119 -2.556 0.638"], "intermediate 5": ["C -2.427 2.290 -1.109", "N -1.670 1.014 -1.120", "C -2.486 -0.052 -1.756", "Si -0.782 0.476 0.598", "N -2.279 0.369 1.405", "N 0.158 -0.031 2.284", "N 0.274 1.882 0.520", "O 0.757 1.088 -2.794", "O 4.663 -0.189 -0.695", "P 3.229 -0.066 -0.294", "O 2.971 -0.664 1.175", "O 2.198 -0.670 -1.236", "O 2.892 1.474 -0.062", "O 2.551 -3.249 1.399", "O -0.134 -3.343 0.992", "O -0.180 -0.895 -0.129", "H -2.679 2.583 -2.139", "H -3.358 2.162 -0.541", "H -1.836 3.088 -0.645", "H -3.379 -0.249 -1.148", "H -2.804 0.274 -2.757", "H -1.893 -0.967 -1.837", "H -2.374 0.117 2.383", "H -3.180 0.551 0.976", "H 0.086 0.649 3.047", "H 1.159 -0.173 2.089", "H 0.054 2.612 -0.155", "H 0.437 2.346 1.415", "H 0.588 0.660 -3.646", "H 1.904 1.624 0.138", "H -0.854 1.144 -1.747", "H 1.574 -3.358 1.257", "H 0.721 -0.837 -0.564", "H 2.972 -3.776 0.703", "H 2.847 -1.664 1.213", "H 1.326 0.450 -2.297", "H -0.626 -3.314 1.827", "H -0.189 -0.922 2.651", "H -0.229 -2.435 0.601"], "saddle 6": ["C -1.308 1.635 -2.446", "N -2.306 1.733 -1.390", "C -3.069 2.972 -1.415", "Si -1.326 0.614 1.294", "N -2.890 0.861 1.854", "N -0.271 0.029 2.726", "N -0.387 1.991 0.879", "O 4.125 -3.175 -1.625", "O 3.547 -0.625 -0.881", "P 2.212 -0.337 -0.264", "O 2.213 -0.670 1.310", "O 1.017 -1.032 -0.891", "O 2.000 1.237 -0.257", "O 2.016 -3.251 1.786", "O 1.510 -3.760 -0.839", "O -1.267 -0.667 0.311", "H -1.728 1.765 -3.466", "H -0.537 2.411 -2.304", "H -0.810 0.656 -2.398", "H -2.399 3.827 -1.221", "H -3.577 3.162 -2.383", "H -3.832 2.956 -0.622", "H -3.185 1.726 2.300", "H -3.568 0.111 1.959", "H -0.182 0.717 3.484", "H 0.689 -0.195 2.400", "H -0.821 2.571 0.161", "H -0.052 2.575 1.649", "H 4.286 -3.176 -2.581", "H 1.115 1.533 0.134", "H -2.940 0.937 -1.441", "H 1.236 -3.455 2.325", "H -0.404 -0.853 -0.177", "H 1.794 -3.565 0.869", "H 2.151 -1.658 1.518", "H 3.950 -2.226 -1.394", "H 2.435 -3.719 -1.177", "H -0.648 -0.826 3.153", "H 1.208 -2.826 -0.939"], "the products' complex": ["C -1.502 2.621 0.755", "N -0.949 1.565 1.630", "C -1.256 1.728 3.068", "Si 1.955 0.385 -0.522", "N 3.387 -0.456 -0.933", "N 1.222 -1.193 0.320", "N 2.709 2.025 -1.349", "O 0.420 -3.159 -1.815", "O -3.298 0.065 -0.774", "P -2.310 -1.212 -0.478", "O -3.163 -2.466 -0.454", "O -1.612 -0.934 0.856", "O -1.338 -1.148 -1.660", "O 1.804 1.172 0.964", "O -1.650 -4.748 -0.670", "O 0.668 0.574 -1.541", "H -1.092 3.595 1.055", "H -2.595 2.631 0.850", "H -1.222 2.400 -0.282", "H -0.852 2.686 3.422", "H -0.797 0.900 3.623", "H -2.345 1.711 3.206", "H 4.179 -0.043 -1.417", "H 3.546 -1.436 -0.721", "H 0.236 -1.073 0.625", "H 1.762 -1.474 1.143", "H 2.881 1.885 -2.350", "H 2.056 2.813 -1.282", "H 0.081 1.518 1.496", "H 3.596 2.339 -0.940", "H -1.290 0.612 1.305", "H 2.230 2.034 1.076", "H -0.084 -0.085 -1.550", "H -3.979 0.174 -0.091", "H -2.241 -3.960 -0.565", "H -0.252 -2.422 -1.853", "H 0.746 -3.263 -2.721", "H 1.209 -1.995 -0.327", "H -0.859 -4.366 -1.102"], "intermediate 6": ["C -0.090 0.888 -2.592", "N -0.711 0.986 -1.246", "C -1.721 2.074 -1.233", "Si 0.592 0.809 0.241", "N 1.684 0.619 1.869", "N -0.914 0.300 1.383", "N 0.313 2.683 0.747", "O 1.939 1.364 -0.628", "O 2.316 -2.134 1.255", "P 1.968 -1.862 -0.220", "O 3.089 -1.133 -0.957", "O 0.715 -0.846 -0.166", "O 1.451 -3.101 -0.944", "O 0.042 -2.149 2.703", "O -2.459 -1.232 -0.619", "O -1.132 -3.596 -0.684", "H -0.880 0.740 -3.342", "H 0.600 0.039 -2.616", "H 0.457 1.811 -2.814", "H -1.242 3.038 -1.444", "H -2.472 1.879 -2.012", "H -2.230 2.116 -0.262", "H 1.225 0.794 2.768", "H 2.048 -0.354 1.899", "H -1.281 1.008 2.025", "H -1.261 0.115 -1.139", "H 1.003 2.983 1.443", "H -0.600 2.944 1.131", "H 0.291 -2.111 3.637", "H -3.263 -1.311 -1.151", "H -2.006 -2.115 -0.676", "H 2.502 1.234 1.830", "H -1.713 -0.062 0.842", "H 0.905 -2.220 2.205", "H 2.498 0.601 -0.905", "H 0.474 3.293 -0.062", "H -0.617 -0.510 1.961", "H -0.147 -3.420 -0.793", "H -1.375 -4.160 -1.433"]}, "run_times": ["search by a learned potential (OrbMol-v2) plus a model of solvation (39 atoms): 1,281 s on 32 vCPUs (AMD EPYC).", "convergence of saddles, with the descents to their ends, by B3LYP-D4 in C-PCM water, in PySCF, 16 runs (39 atoms): 437 to 2,386 s each on 16 vCPUs (AMD EPYC, Intel Xeon).", "relaxation of the lowest candidates by B3LYP-D4 in C-PCM water, in PySCF, 8 runs (39 atoms): 472 to 1,088 s each on 16 vCPUs (AMD EPYC, Intel Xeon).", "vibrations by B3LYP-D4 in C-PCM water, in PySCF, 28 runs (39 atoms): 620 to 1,666 s each on 32 vCPUs (AMD EPYC, Intel Xeon).", "def2-TZVPD single points in PySCF, in four functionals in SMD water, and in ωB97M-V also in C-PCM and a vacuum, 19 runs (39 atoms): 1,293 to 1,988 s each on 8 vCPUs (AMD EPYC, Intel Xeon).", "search by a learned potential (OrbMol-v2) plus a model of solvation, 3 runs (12 to 20 atoms): 99 to 636 s each on 16 vCPUs (AMD EPYC, Intel Xeon).", "relaxation of the lowest candidates by B3LYP-D4 in C-PCM water, in PySCF, 4 runs (3 to 19 atoms): 17 to 256 s each on 4 vCPUs (AMD EPYC).", "vibrations by B3LYP-D4 in C-PCM water, in PySCF, 2 runs (19 to 20 atoms): 210 to 343 s each on 16 vCPUs (AMD EPYC).", "relaxation of the lowest candidates by B3LYP-D4 in C-PCM water, in PySCF (20 atoms): 182 s on 8 vCPUs (AMD EPYC).", "search by a learned potential (OrbMol-v2) plus a model of solvation, 2 runs (3 to 10 atoms): 10 to 20 s each on 4 vCPUs (AMD EPYC).", "vibrations by B3LYP-D4 in C-PCM water, in PySCF, 3 runs (3 to 12 atoms): 7 to 191 s each on 4 vCPUs (AMD EPYC).", "def2-TZVPD single points in PySCF, in four functionals in SMD water, and in ωB97M-V also in C-PCM and a vacuum, 5 runs (3 to 20 atoms): 18 to 464 s each on 4 vCPUs (AMD EPYC, Intel Xeon)."]}